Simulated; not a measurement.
{"formula": "Ag5Au6Ge", "space_group": "Immm", "property": "Bader charges", "method": {"name": "r²SCAN, with Bader's analysis of the density", "program": "our DFT code", "known_error": "In our tests on over 100 crystals, our DFT code's and VASP's mean charges of an element differed by 0.01 e in the median, and by about 0.3 e at most, in perchlorates, where our DFT code's match a calculation with all the electrons."}, "notes": ["A Bader charge is not an oxidation state: in a salt it's usually smaller, and in an alloy it also counts how the atoms share the space.", "Our own script averages the atoms' charges, and gives any maximum of the density on a bond between two like atoms of a non-metal or metalloid to those atoms.", "Electrons between the atoms, as in an electride, count as an atom's unless the density has a maximum there.", "The values leave out spin–orbit coupling."], "structure": {"cell": {"a": 4.152, "b": 8.13, "c": 12.395}, "sites": [["Ag", "2a", 0, 0, 0], ["Ag", "4i", 0, 0, 0.3281], ["Ag", "4j", 0.5, 0, 0.1629], ["Au", "4h", 0, 0.2436, 0.5], ["Au", "8l", 0, 0.2527, 0.1661], ["Ge", "2d", 0.5, 0, 0.5]], "relaxed_in": "r²SCAN", "starting_structure": "a calculated one from the Alexandria database"}, "values": {"mean_charges_e": {"Ag": 0.22, "Au": -0.25, "Ge": 0.38}, "mean_basin_volumes_Å3": {"Ag": 15.8, "Au": 19.1, "Ge": 15.6}}, "ground_state": {"method": "r²SCAN", "program": "our DFT code", "energy_above_hull_meV_per_atom": 56, "magnetic_order": "none"}, "run_times": {"this_property": ["Our DFT code, r²SCAN single point with Bader charges (12 atoms, 432 k-points): 12 s on 16 vCPUs (AMD EPYC)."]}}